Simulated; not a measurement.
{"formula": "NiSnF6", "space_group": "R-3", "property": "magnetic ordering temperature, exchange couplings and magnons", "method": {"name": "r²SCAN+U (U = 2.4 eV on Ni) fit to collinear orders' energies, with a classical Monte Carlo", "program": "The DFT code and UppASD 6.0.2", "known_error": "On oxides and fluorides with a U it was mostly too low, and came within a quarter of the measured ordering temperature for 7 of 9 in our first test but only 1 of 11 in a second, where it gave 0.1 to 2 times the measured one, and it was far too high for a ferromagnetic iodide."}, "notes": ["These values belong to the calculated collinear order, which may well not be the real one, and another order would have others.", "The couplings are from the energies of collinear orders, with the relaxed crystal held. 18 runs were made, in cells of up to 32 atoms. The k-meshes have 24 to 60 points.", "The model leaves out anisotropy, which can hold a collinear order against a small gain.", "The Curie–Weiss temperature is much rougher than an ordering temperature, and can have the wrong sign where couplings compete.", "A coupling's neighbours are the number of such pairs that an atom of its first site has, on average.", "With the same couplings, quantum spins S would have mean-field and Curie–Weiss temperatures (S + 1)/S times as large as these classical ones.", "With a U the couplings and magnons may still be too strong. Classical spins order too low, which can hide that in the temperature.", "The values leave out spin–orbit coupling.", "The remaining notes are on the crystal's structure and ground state.", "In our tests on five chlorides and bromides, the gap in r²SCAN with a U was up to 1.5 eV too narrow. We have tested no fluoride, whose gap may be several eV too narrow.", "r²SCAN+U can choose the wrong magnetic order, or give one to a crystal that really has none."], "caution": "Some of these results are doubtful; see the notes after them.", "structure": {"cell": {"a": 5.085, "c": 13.86}, "sites": [["Ni", "3a", 0, 0, 0], ["Sn", "3b", 0, 0, 0.5], ["F", "18f", 0.002, 0.3673, 0.2492]], "relaxed_in": "r²SCAN+U (U = 2.4 eV on Ni)", "starting_structure": "a calculated one from the Materials Project"}, "values": {"neel_temperature_K": null, "mean_field_temperature_K": null, "curie_weiss_temperature_K": -6.5, "model_keeps_the_order": false, "magnon_bandwidth_meV": null, "mean_spins_with_what_they_induce_μB": {"Ni": 2.0}, "chief_couplings": [{"pair": "Ni–Ni", "distance_Å": 5.08, "neighbours": 6, "spins": "parallel", "J_meV": -0.08}, {"pair": "Ni–Ni", "distance_Å": 5.47, "neighbours": 6, "spins": "opposed", "J_meV": -0.22}, {"pair": "Ni–Ni", "distance_Å": 7.47, "neighbours": 6, "spins": "opposed", "J_meV": 0.01}, {"pair": "Ni–Ni", "distance_Å": 8.81, "neighbours": 6, "spins": "parallel", "J_meV": 0.0}]}, "ground_state": {"method": "r²SCAN+U", "program": "dft", "energy_above_hull_meV_per_atom": 0, "magnetic_order": "antiferromagnetic"}, "notes_on_the_results": {"notes": ["They are fitted to E = −Σ J e·e over pairs of unit vectors, so a positive J favours parallel spins. There are 6 couplings, out to 9.0 Å, which take in those of longer bonds. Of the couplings, 2 are too small to tell from none, and taken as none. The fit misses the energies by 0.00 meV per spin, where those energies span 1.2 meV per spin.", "All of one atom's couplings add up to: Ni +0.78 meV. In such a sum each counts as positive where it favours this order. In the model, parallel spins lie 1.2 meV per spin above this order, with the structure held.", "Cooled in UppASD, the model ends in a spiral or canted state, 0.02 meV per spin below this order. That gain is 4.3% of the cooled state's energy. In that state the Ni–Ni pairs at 5.08 Å that are parallel in this order have a mean cosine of +0.48, and the Ni–Ni pairs at 5.47 Å that are opposed in this order have a mean cosine of −0.81.", "In a classical Monte Carlo (UppASD) the cooled state orders at 1.1 K, against 3.1 K in mean field. Since that state isn't the collinear order that was calculated, neither of its temperatures is given as a value. In one direction the order has next to no stiffness, so the Monte Carlo's figure depends much on the shape of the sample that was simulated, and isn't given as a value."]}, "run_times": {"this_property": ["r²SCAN+U single point, 2 runs (16 atoms, 49 k-points, spin-polarised): 18 to 22 s each on 4 vCPUs (Intel Xeon).", "r²SCAN+U single point, 16 runs (spin-polarised): from 15 s (16 atoms, 54 k-points) to 58 s (32 atoms, 30 k-points) on 16 vCPUs, summing to 9.1 min.", "UppASD, classical Heisenberg Monte Carlo temperature scan with the model's ground state (2 spins and 24 couplings per cell, supercells of some thousands of spins): 27 s on 16 vCPUs (Intel Xeon).", "Together these used 2.6 vCPU-hours."]}}